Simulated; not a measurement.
{"series": "Responses to fields and strains: Fluorite oxides, in a cell of 32 formula units, as a (011) film at -3% strain", "what_changes": "the host", "about": "These values are gathered from the members' own records, and the series may have further members that aren't given here. A pair of members is compared in the methods that have both. The methods disagree on it if two put it in opposite orders, each by more than any stated margin, and it's otherwise too close to tell if one is within that margin. Signs are counted likewise. A percentage is null where the mean size is within the margin. Agreement between methods doesn't show that they're right.", "quantities": [{"quantity": "the polar phase's static permittivity normal to the film", "methods_and_checks": ["DFT, for one domain at 0 K, from structures that the learned potential PET-MAD proposed. Each functional has its own relaxations. Against measurements, the static permittivity of stress-free cells in r²SCAN+rVV10 had errors of −31 to +145% (8 values) in HfO2 and its alloys and −11 to +27% (6 values) in ZrO2 and its alloys."], "members": [{"member": "Hf0.5Zr0.5O2", "r²SCAN+rVV10": 23.8, "r²SCAN": 24.5, "PBEsol": 25.1, "LDA": 23.7}, {"member": "HfO2", "r²SCAN+rVV10": 21.8, "r²SCAN": 22.4, "PBEsol": 23.1, "LDA": 21.9}, {"member": "ZrO2", "r²SCAN+rVV10": 26.0, "r²SCAN": 26.7, "PBEsol": 27.2, "LDA": 25.6}], "agreement": {"margin": 0.3, "all methods": {"on_each_member's_sign": {"agree": 3, "disagree": 0}, "on_each_pair's_order": {"agree": 3, "disagree": 0}}, "r²SCAN against r²SCAN+rVV10": {"on_each_member's_sign": {"agree": 3, "disagree": 0}, "on_each_pair's_order": {"agree": 3, "disagree": 0}, "mean_difference": 0.667, "mean_absolute_difference_as_percent_of_the_mean_size": 2.8, "mean_absolute_difference_in_changes_between_members_as_percent_of_their_mean_size": 2.4}, "PBEsol against r²SCAN+rVV10": {"on_each_member's_sign": {"agree": 3, "disagree": 0}, "on_each_pair's_order": {"agree": 3, "disagree": 0}, "mean_difference": 1.27, "mean_absolute_difference_as_percent_of_the_mean_size": 5.3, "mean_absolute_difference_in_changes_between_members_as_percent_of_their_mean_size": 2.4}, "LDA against r²SCAN+rVV10": {"on_each_member's_sign": {"agree": 3, "disagree": 0}, "on_each_pair's_order": {"agree": 3, "disagree": 0}, "mean_difference": -0.133, "mean_absolute_difference_as_percent_of_the_mean_size": 0.8, "mean_absolute_difference_in_changes_between_members_as_percent_of_their_mean_size": 11.9}}}, {"quantity": "the polar phase's e33, in C/m²", "methods_and_checks": ["DFT, for one domain at 0 K, from structures that the learned potential PET-MAD proposed. Each functional has its own relaxations. Signs are for an axis along the polarisation, as counted from the fluorite structure. This quantity wasn't checked against measurements in HfO2 or ZrO2."], "members": [{"member": "Hf0.5Zr0.5O2", "r²SCAN+rVV10": -1.84, "r²SCAN": -1.52, "PBEsol": -1.73, "LDA": -2.1}, {"member": "HfO2", "r²SCAN+rVV10": -1.61, "r²SCAN": -1.34, "PBEsol": -1.51, "LDA": -1.79}, {"member": "ZrO2", "r²SCAN+rVV10": -2.23, "r²SCAN": -1.83, "PBEsol": -2.06, "LDA": -2.57}], "agreement": {"margin": 0.015, "all methods": {"on_each_member's_sign": {"agree": 3, "disagree": 0}, "on_each_pair's_order": {"agree": 3, "disagree": 0}}, "r²SCAN against r²SCAN+rVV10": {"on_each_member's_sign": {"agree": 3, "disagree": 0}, "on_each_pair's_order": {"agree": 3, "disagree": 0}, "mean_difference": 0.33, "mean_absolute_difference_as_percent_of_the_mean_size": 17.4, "mean_absolute_difference_in_changes_between_members_as_percent_of_their_mean_size": 21.0}, "PBEsol against r²SCAN+rVV10": {"on_each_member's_sign": {"agree": 3, "disagree": 0}, "on_each_pair's_order": {"agree": 3, "disagree": 0}, "mean_difference": 0.127, "mean_absolute_difference_as_percent_of_the_mean_size": 6.7, "mean_absolute_difference_in_changes_between_members_as_percent_of_their_mean_size": 11.3}, "LDA against r²SCAN+rVV10": {"on_each_member's_sign": {"agree": 3, "disagree": 0}, "on_each_pair's_order": {"agree": 3, "disagree": 0}, "mean_difference": -0.26, "mean_absolute_difference_as_percent_of_the_mean_size": 13.7, "mean_absolute_difference_in_changes_between_members_as_percent_of_their_mean_size": 25.8}}}, {"quantity": "the polar phase's d33 with its plane clamped, in pm/V", "methods_and_checks": ["DFT, for one domain at 0 K, from structures that the learned potential PET-MAD proposed. Each functional has its own relaxations. Signs are for an axis along the polarisation, as counted from the fluorite structure. This quantity wasn't checked against measurements in HfO2 or ZrO2."], "members": [{"member": "Hf0.5Zr0.5O2", "r²SCAN+rVV10": -0.99, "r²SCAN": -0.5, "PBEsol": -0.65, "LDA": -1.23}, {"member": "HfO2", "r²SCAN+rVV10": -0.36, "r²SCAN": 0.01, "PBEsol": -0.09, "LDA": -0.45}, {"member": "ZrO2", "r²SCAN+rVV10": -1.57, "r²SCAN": -0.96, "PBEsol": -1.18, "LDA": -2.05}], "agreement": {"margin": 0.05, "all methods": {"on_each_member's_sign": {"agree": 2, "disagree": 0, "too_close_to_tell": 1}, "on_each_pair's_order": {"agree": 3, "disagree": 0}}, "r²SCAN against r²SCAN+rVV10": {"on_each_member's_sign": {"agree": 2, "disagree": 0, "too_close_to_tell": 1}, "on_each_pair's_order": {"agree": 3, "disagree": 0}, "mean_difference": 0.49, "mean_absolute_difference_as_percent_of_the_mean_size": 50.3, "mean_absolute_difference_in_changes_between_members_as_percent_of_their_mean_size": 19.8}, "PBEsol against r²SCAN+rVV10": {"on_each_member's_sign": {"agree": 3, "disagree": 0}, "on_each_pair's_order": {"agree": 3, "disagree": 0}, "mean_difference": 0.333, "mean_absolute_difference_as_percent_of_the_mean_size": 34.2, "mean_absolute_difference_in_changes_between_members_as_percent_of_their_mean_size": 9.9}, "LDA against r²SCAN+rVV10": {"on_each_member's_sign": {"agree": 3, "disagree": 0}, "on_each_pair's_order": {"agree": 3, "disagree": 0}, "mean_difference": -0.27, "mean_absolute_difference_as_percent_of_the_mean_size": 27.7, "mean_absolute_difference_in_changes_between_members_as_percent_of_their_mean_size": 32.2}}}, {"quantity": "the tetragonal phase's static permittivity normal to the film, with its fourfold axis at about 45° to the film's normal", "methods_and_checks": ["DFT, for one domain at 0 K, from structures that the learned potential PET-MAD proposed. Each functional has its own relaxations. Against measurements, the static permittivity of stress-free cells in r²SCAN+rVV10 had errors of −31 to +145% (8 values) in HfO2 and its alloys and −11 to +27% (6 values) in ZrO2 and its alloys."], "members": [{"member": "Hf0.5Zr0.5O2", "note": "In every method the tetragonal cell has distorted with the cell's own period, and only 0% of the Hf and Zr that could have eight bonds keep them. That can halve its permittivity.", "r²SCAN+rVV10": 14.9, "r²SCAN": 15.0, "PBEsol": 15.6, "LDA": 15.2}, {"member": "HfO2", "note": "In every method the tetragonal cell has distorted with the cell's own period, and only 0% of the Hf and Zr that could have eight bonds keep them. That can halve its permittivity.", "r²SCAN+rVV10": 13.8, "r²SCAN": 13.8, "LDA": 14.1}, {"member": "ZrO2", "r²SCAN+rVV10": 36.0, "PBEsol": 38.5, "LDA": 36.5}], "agreement": {"margin": 0.4, "all methods": {"on_each_member's_sign": {"agree": 3, "disagree": 0}, "on_each_pair's_order": {"agree": 3, "disagree": 0}}, "LDA against r²SCAN+rVV10": {"on_each_member's_sign": {"agree": 3, "disagree": 0}, "on_each_pair's_order": {"agree": 3, "disagree": 0}, "mean_difference": 0.367, "mean_absolute_difference_as_percent_of_the_mean_size": 1.7, "mean_absolute_difference_in_changes_between_members_as_percent_of_their_mean_size": 0.9}, "r²SCAN against r²SCAN+rVV10": {"on_each_member's_sign": {"agree": 2, "disagree": 0}, "on_each_pair's_order": {"agree": 1, "disagree": 0}, "mean_difference": 0.05, "mean_absolute_difference_as_percent_of_the_mean_size": 0.3, "mean_absolute_difference_in_changes_between_members_as_percent_of_their_mean_size": 9.1}, "PBEsol against r²SCAN+rVV10": {"on_each_member's_sign": {"agree": 2, "disagree": 0}, "on_each_pair's_order": {"agree": 1, "disagree": 0}, "mean_difference": 1.6, "mean_absolute_difference_as_percent_of_the_mean_size": 6.3, "mean_absolute_difference_in_changes_between_members_as_percent_of_their_mean_size": 8.5}}}, {"quantity": "the monoclinic phase's static permittivity normal to the film, with its long axis (when stress-free) at about 45° to the film's normal, its twofold axis in the film's plane and the normal within its acute angle", "methods_and_checks": ["DFT, for one domain at 0 K, from structures that the learned potential PET-MAD proposed. Each functional has its own relaxations. Against measurements, the static permittivity of stress-free cells in r²SCAN+rVV10 had errors of −31 to +145% (8 values) in HfO2 and its alloys and −11 to +27% (6 values) in ZrO2 and its alloys."], "members": [{"member": "Hf0.5Zr0.5O2", "r²SCAN+rVV10": 17.9, "r²SCAN": 18.2, "PBEsol": 18.9, "LDA": 18.0}, {"member": "HfO2", "r²SCAN+rVV10": 16.6, "r²SCAN": 16.9, "PBEsol": 17.6, "LDA": 16.9}, {"member": "ZrO2", "r²SCAN+rVV10": 19.2, "r²SCAN": 19.5, "PBEsol": 20.2, "LDA": 19.2}], "agreement": {"margin": 0.2, "all methods": {"on_each_member's_sign": {"agree": 3, "disagree": 0}, "on_each_pair's_order": {"agree": 3, "disagree": 0}}, "r²SCAN against r²SCAN+rVV10": {"on_each_member's_sign": {"agree": 3, "disagree": 0}, "on_each_pair's_order": {"agree": 3, "disagree": 0}, "mean_difference": 0.3, "mean_absolute_difference_as_percent_of_the_mean_size": 1.7, "mean_absolute_difference_in_changes_between_members_as_percent_of_their_mean_size": 0.0}, "PBEsol against r²SCAN+rVV10": {"on_each_member's_sign": {"agree": 3, "disagree": 0}, "on_each_pair's_order": {"agree": 3, "disagree": 0}, "mean_difference": 1.0, "mean_absolute_difference_as_percent_of_the_mean_size": 5.6, "mean_absolute_difference_in_changes_between_members_as_percent_of_their_mean_size": 0.0}, "LDA against r²SCAN+rVV10": {"on_each_member's_sign": {"agree": 3, "disagree": 0}, "on_each_pair's_order": {"agree": 3, "disagree": 0}, "mean_difference": 0.133, "mean_absolute_difference_as_percent_of_the_mean_size": 0.7, "mean_absolute_difference_in_changes_between_members_as_percent_of_their_mean_size": 11.5}}}]}